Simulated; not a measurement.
{"formula": "MnPd8Zn2", "space_group": "Immm", "property": "plasma frequency and Fermi velocity", "method": {"name": "r²SCAN", "program": "The DFT code and BoltzTraP2 26.3.1", "known_error": "In our tests on 28 metals, its plasma frequencies missed the measured ones by 13% in the median and were mostly too high, most of all in the magnets Fe and FeSn, at 1.7 and 2.6 times the measured."}, "notes": ["BoltzTraP2 interpolated the bands from 4163 irreducible k-points. The sums over the Fermi surface are at 300 K, without spin–orbit coupling. The plasma frequency is Drude's, unscreened. All electrons are taken to have one mean free path λ, which isn't calculated. Correlations that make electrons heavier are left out.", "These are the figures of the magnetic order that is given, and can change much with that order.", "The remaining notes are on the crystal's structure and ground state.", "r²SCAN can give a metal moments that are too large, or that the real one lacks, and can choose the wrong order."], "structure": {"cell": {"a": 4.061, "b": 6.847, "c": 11.873}, "sites": [["Mn", "2a", 0, 0, 0], ["Pd", "4h", 0, 0.1967, 0.5], ["Pd", "4j", 0.5, 0, 0.1482], ["Pd", "8l", 0, 0.2792, 0.1591], ["Zn", "4i", 0, 0, 0.3066]], "relaxed_in": "r²SCAN", "starting_structure": "a calculated one from the Alexandria database"}, "values": {"plasma_frequency_eV": 3.33, "rms_fermi_velocity_1e5_m_per_s": 3.5, "resistivity_times_mean_free_path_1e-16_ohm_m2": 18.7, "lowest_plasma_frequency_eV": 2.92, "highest_plasma_frequency_eV": 3.72, "resistivity_times_mean_free_path_along_best_axis_1e-16_ohm_m2": 15.3, "resistivity_times_mean_free_path_along_worst_axis_1e-16_ohm_m2": 22.0, "spin_polarisation_of_current_percent": 9}, "ground_state": {"method": "r²SCAN", "program": "dft", "energy_above_hull_meV_per_atom": 73, "magnetic_order": "ferromagnetic"}, "notes_on_the_results": {"notes": ["The plasma frequency is 3.72 eV along a, 3.29 along b and 2.92 along c, with a root mean square of 3.33.", "The resistivity times λ is 15.3 × 10⁻¹⁶ Ω m² along a, 20.0 along b and 22.0 along c, with a harmonic mean of 18.7.", "The mean plasma frequency is 2.45 eV for the majority spin and 2.25 eV for the minority spin, which add in squares. In these sums the two spins have 0.22 and 0.30 states per eV and atom, with root-mean-square velocities of 3.99 and 3.10 × 10⁵ m/s. With one relaxation time, the current's spin polarisation is 9%, in favour of the majority spin."]}, "run_times": {"this_property": ["r²SCAN single point with band energies, 22 runs (11 atoms, 640 k-points, spin-polarised): from 22 s (bands at 416 k-points) to 2.3 min (bands at 320 k-points) on 16 vCPUs, summing to 21 min.", "BoltzTraP2, band interpolation and Boltzmann transport, 4 runs (11 atoms): from 12 s (14 bands, 93 irreducible k-points) to 22 s (15 bands, 1,513 irreducible k-points) on 4 vCPUs (AMD EPYC), summing to 60 s.", "BoltzTraP2, band interpolation and Boltzmann transport (11 atoms, 16 bands, 4,163 irreducible k-points): 73 s on 32 vCPUs (Intel Xeon).", "Together these used 6.4 vCPU-hours."]}}